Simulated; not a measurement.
{"formula": "NaRuH2Cl8", "space_group": "C2/m", "property": "band gap", "method": {"name": "HSE06, without phonons or spin–orbit coupling", "program": "dft", "known_error": "In our one test on a magnet of a 4d or 5d metal HSE06's gap was about 2 eV wider than the measured one, and in 44 magnetic insulators of 3d metals it missed by 0.7 eV on average."}, "notes": ["Whether the gap is direct is judged in the zone of the magnetic cell, which is twice as large as the crystal's primitive cell and folds its bands.", "The remaining notes are on the crystal's structure and ground state.", "r²SCAN+rVV10 can choose the wrong magnetic order, or give one to a crystal that really has none."], "caution": "The crystal's structure or ground state is in some doubt; see the notes after the results.", "structure": {"cell": {"a": 9.691, "b": 7.251, "c": 7.642, "beta": 92.69}, "sites": [["Na", "2a", 0, 0, 0], ["Ru", "2c", 0, 0, 0.5], ["H", "4i", 0.2808, 0, 0.8076], ["Cl", "4i", 0.2371, 0, 0.5076], ["Cl", "4i", 0.2905, 0, 0.9783], ["Cl", "8j", 0.0041, 0.2277, 0.7118]], "relaxed_in": "r²SCAN+rVV10", "starting_structure": "a calculated one from the Alexandria database"}, "values": {"band_gap_eV": 1.73, "gap_type": "direct", "least_direct_gap_eV": 1.73}, "ground_state": {"method": "r²SCAN+rVV10", "program": "dft", "energy_above_hull_meV_per_atom": 7, "band_gap_eV": 0.82, "magnetic_order": "antiferromagnetic"}, "notes_on_the_results": {"notes": ["The remaining notes are on the crystal's structure and ground state.", "The crystal's relaxation began in space group P-1 with 12 atoms in the primitive cell, and ended within 0.03 Å of the higher symmetry of space group C2/m.", "The ground state leaves out spin–orbit coupling, which is strong on Ru, and can change or remove the moments, and with them the order and any gap."]}, "run_times": {"this_property": ["HSE06 single point with band energies (24 atoms, 3×3×3 k-mesh, bands at 8 k-points, spin-polarised): 86 s on 32 vCPUs (Intel Xeon)."]}}